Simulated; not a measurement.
{"series": "Responses to fields and strains: Al0.75Sc0.25N with 3n Zr on cation sites and n cation vacancies, in a cell of 48 formula units, stress-free", "what_changes": "the number n", "about": "These values are gathered from the members' own records, and the series may have further members that aren't given here. A pair of members is compared in the methods that have both. The methods disagree on it if two put it in opposite orders, each by more than any stated margin, and it's otherwise too close to tell if one is within that margin. Signs are counted likewise. A percentage is null where the mean size is within the margin. Agreement between methods doesn't show that they're right.", "quantities": [{"quantity": "the wurtzite phase's static permittivity along c", "methods_and_checks": ["DFT, for one domain at 0 K, from structures that the learned potential PET-MAD proposed. Each functional has its own relaxations. Against measurements, the static permittivity of stress-free cells in r²SCAN+rVV10 had errors of −35 to +15% (9 values) in AlN and its alloys."], "members": [{"member": "n = 0 (Al36Sc12N48)", "r²SCAN+rVV10": 11.97, "r²SCAN": 11.98, "PBEsol": 12.8, "LDA": 12.58, "HSE06": 11.86}, {"member": "n = 1 (Al32Sc12Zr3N48)", "r²SCAN+rVV10": 15.1, "r²SCAN": 15.19, "PBEsol": 16.32, "LDA": 15.94, "HSE06": 15.01}, {"member": "n = 2 (Al28Sc12Zr6N48)", "r²SCAN+rVV10": 17.28, "r²SCAN": 17.44, "PBEsol": 18.9, "LDA": 18.48, "HSE06": 17.23}, {"member": "n = 3 (Al24Sc12Zr9N48)", "r²SCAN+rVV10": 26.96, "r²SCAN": 27.17, "PBEsol": 31.75, "LDA": 31.69, "HSE06": 27.66}], "agreement": {"margin": 0.05, "all methods": {"on_each_member's_sign": {"agree": 4, "disagree": 0}, "on_each_pair's_order": {"agree": 6, "disagree": 0}}, "r²SCAN against r²SCAN+rVV10": {"on_each_member's_sign": {"agree": 4, "disagree": 0}, "on_each_pair's_order": {"agree": 6, "disagree": 0}, "mean_difference": 0.118, "mean_absolute_difference_as_percent_of_the_mean_size": 0.7, "mean_absolute_difference_in_changes_between_members_as_percent_of_their_mean_size": 1.4}, "PBEsol against r²SCAN+rVV10": {"on_each_member's_sign": {"agree": 4, "disagree": 0}, "on_each_pair's_order": {"agree": 6, "disagree": 0}, "mean_difference": 2.11, "mean_absolute_difference_as_percent_of_the_mean_size": 11.9, "mean_absolute_difference_in_changes_between_members_as_percent_of_their_mean_size": 26.0}, "LDA against r²SCAN+rVV10": {"on_each_member's_sign": {"agree": 4, "disagree": 0}, "on_each_pair's_order": {"agree": 6, "disagree": 0}, "mean_difference": 1.84, "mean_absolute_difference_as_percent_of_the_mean_size": 10.3, "mean_absolute_difference_in_changes_between_members_as_percent_of_their_mean_size": 27.0}, "HSE06 against r²SCAN+rVV10": {"on_each_member's_sign": {"agree": 4, "disagree": 0}, "on_each_pair's_order": {"agree": 6, "disagree": 0}, "mean_difference": 0.112, "mean_absolute_difference_as_percent_of_the_mean_size": 1.3, "mean_absolute_difference_in_changes_between_members_as_percent_of_their_mean_size": 5.2}}}, {"quantity": "the wurtzite phase's e33, in C/m²", "methods_and_checks": ["DFT, for one domain at 0 K, from structures that the learned potential PET-MAD proposed. Each functional has its own relaxations. Against measurements, the constants e of stress-free cells in r²SCAN+rVV10 had errors of −13 to +24% (14 values) in AlN and its alloys."], "members": [{"member": "n = 0 (Al36Sc12N48)", "r²SCAN+rVV10": 2.25, "r²SCAN": 2.17, "PBEsol": 2.36, "LDA": 2.49, "HSE06": 2.27}, {"member": "n = 1 (Al32Sc12Zr3N48)", "r²SCAN+rVV10": 2.69, "r²SCAN": 2.65, "PBEsol": 2.91, "LDA": 3.0, "HSE06": 2.75}, {"member": "n = 2 (Al28Sc12Zr6N48)", "r²SCAN+rVV10": 2.94, "r²SCAN": 2.88, "PBEsol": 3.24, "LDA": 3.36, "HSE06": 3.0}, {"member": "n = 3 (Al24Sc12Zr9N48)", "r²SCAN+rVV10": 3.55, "r²SCAN": 3.82, "PBEsol": 3.82, "LDA": 3.99, "HSE06": 3.63}], "agreement": {"margin": 0.015, "all methods": {"on_each_member's_sign": {"agree": 4, "disagree": 0}, "on_each_pair's_order": {"agree": 6, "disagree": 0}}, "r²SCAN against r²SCAN+rVV10": {"on_each_member's_sign": {"agree": 4, "disagree": 0}, "on_each_pair's_order": {"agree": 6, "disagree": 0}, "mean_difference": 0.0225, "mean_absolute_difference_as_percent_of_the_mean_size": 3.9, "mean_absolute_difference_in_changes_between_members_as_percent_of_their_mean_size": 25.8}, "PBEsol against r²SCAN+rVV10": {"on_each_member's_sign": {"agree": 4, "disagree": 0}, "on_each_pair's_order": {"agree": 6, "disagree": 0}, "mean_difference": 0.225, "mean_absolute_difference_as_percent_of_the_mean_size": 7.9, "mean_absolute_difference_in_changes_between_members_as_percent_of_their_mean_size": 14.9}, "LDA against r²SCAN+rVV10": {"on_each_member's_sign": {"agree": 4, "disagree": 0}, "on_each_pair's_order": {"agree": 6, "disagree": 0}, "mean_difference": 0.353, "mean_absolute_difference_as_percent_of_the_mean_size": 12.3, "mean_absolute_difference_in_changes_between_members_as_percent_of_their_mean_size": 17.1}, "HSE06 against r²SCAN+rVV10": {"on_each_member's_sign": {"agree": 4, "disagree": 0}, "on_each_pair's_order": {"agree": 6, "disagree": 0}, "mean_difference": 0.055, "mean_absolute_difference_as_percent_of_the_mean_size": 1.9, "mean_absolute_difference_in_changes_between_members_as_percent_of_their_mean_size": 4.3}}}, {"quantity": "the wurtzite phase's d33 with its plane clamped, in pm/V", "methods_and_checks": ["DFT, for one domain at 0 K, from structures that the learned potential PET-MAD proposed. Each functional has its own relaxations. Against measurements, the constants d of stress-free cells in r²SCAN+rVV10 had errors of −22 to +28% (9 values) in AlN and its alloys."], "members": [{"member": "n = 0 (Al36Sc12N48)", "r²SCAN+rVV10": 9.06, "r²SCAN": 8.66, "PBEsol": 10.55, "LDA": 10.84, "HSE06": 9.2}, {"member": "n = 1 (Al32Sc12Zr3N48)", "r²SCAN+rVV10": 12.25, "r²SCAN": 12.06, "PBEsol": 15.07, "LDA": 14.96, "HSE06": 12.81}, {"member": "n = 2 (Al28Sc12Zr6N48)", "r²SCAN+rVV10": 14.78, "r²SCAN": 14.52, "PBEsol": 18.88, "LDA": 18.79, "HSE06": 15.48}, {"member": "n = 3 (Al24Sc12Zr9N48)", "r²SCAN+rVV10": 20.72, "r²SCAN": 25.2, "PBEsol": 24.77, "LDA": 24.93, "HSE06": 21.43}], "agreement": {"margin": 0.05, "all methods": {"on_each_member's_sign": {"agree": 4, "disagree": 0}, "on_each_pair's_order": {"agree": 6, "disagree": 0}}, "r²SCAN against r²SCAN+rVV10": {"on_each_member's_sign": {"agree": 4, "disagree": 0}, "on_each_pair's_order": {"agree": 6, "disagree": 0}, "mean_difference": 0.908, "mean_absolute_difference_as_percent_of_the_mean_size": 9.4, "mean_absolute_difference_in_changes_between_members_as_percent_of_their_mean_size": 39.2}, "PBEsol against r²SCAN+rVV10": {"on_each_member's_sign": {"agree": 4, "disagree": 0}, "on_each_pair's_order": {"agree": 6, "disagree": 0}, "mean_difference": 3.12, "mean_absolute_difference_as_percent_of_the_mean_size": 21.9, "mean_absolute_difference_in_changes_between_members_as_percent_of_their_mean_size": 24.2}, "LDA against r²SCAN+rVV10": {"on_each_member's_sign": {"agree": 4, "disagree": 0}, "on_each_pair's_order": {"agree": 6, "disagree": 0}, "mean_difference": 3.18, "mean_absolute_difference_as_percent_of_the_mean_size": 22.4, "mean_absolute_difference_in_changes_between_members_as_percent_of_their_mean_size": 22.9}, "HSE06 against r²SCAN+rVV10": {"on_each_member's_sign": {"agree": 4, "disagree": 0}, "on_each_pair's_order": {"agree": 6, "disagree": 0}, "mean_difference": 0.528, "mean_absolute_difference_as_percent_of_the_mean_size": 3.7, "mean_absolute_difference_in_changes_between_members_as_percent_of_their_mean_size": 4.9}}}, {"quantity": "the wurtzite phase's thickness coupling kt², in %", "methods_and_checks": ["DFT, for one domain at 0 K, from structures that the learned potential PET-MAD proposed. Each functional has its own relaxations. Against measurements, the coupling of stress-free cells in r²SCAN+rVV10 had errors of −4 to +94% (7 values) in AlN and its alloys."], "members": [{"member": "n = 0 (Al36Sc12N48)", "r²SCAN+rVV10": 16.1, "r²SCAN": 15.0, "PBEsol": 18.0, "LDA": 19.5, "HSE06": 16.6}, {"member": "n = 1 (Al32Sc12Zr3N48)", "r²SCAN+rVV10": 19.8, "r²SCAN": 19.2, "PBEsol": 23.3, "LDA": 24.1, "HSE06": 21.0}, {"member": "n = 2 (Al28Sc12Zr6N48)", "r²SCAN+rVV10": 22.1, "r²SCAN": 21.3, "PBEsol": 26.8, "LDA": 27.8, "HSE06": 23.3}, {"member": "n = 3 (Al24Sc12Zr9N48)", "r²SCAN+rVV10": 23.5, "r²SCAN": 28.6, "PBEsol": 25.2, "LDA": 26.2, "HSE06": 24.1}], "agreement": {"margin": 0.15, "all methods": {"on_each_member's_sign": {"agree": 4, "disagree": 0}, "on_each_pair's_order": {"agree": 5, "disagree": 1}}, "r²SCAN against r²SCAN+rVV10": {"on_each_member's_sign": {"agree": 4, "disagree": 0}, "on_each_pair's_order": {"agree": 6, "disagree": 0}, "mean_difference": 0.65, "mean_absolute_difference_as_percent_of_the_mean_size": 9.3, "mean_absolute_difference_in_changes_between_members_as_percent_of_their_mean_size": 76.7}, "PBEsol against r²SCAN+rVV10": {"on_each_member's_sign": {"agree": 4, "disagree": 0}, "on_each_pair's_order": {"agree": 5, "disagree": 1}, "mean_difference": 2.95, "mean_absolute_difference_as_percent_of_the_mean_size": 14.5, "mean_absolute_difference_in_changes_between_members_as_percent_of_their_mean_size": 43.3}, "LDA against r²SCAN+rVV10": {"on_each_member's_sign": {"agree": 4, "disagree": 0}, "on_each_pair's_order": {"agree": 5, "disagree": 1}, "mean_difference": 4.02, "mean_absolute_difference_as_percent_of_the_mean_size": 19.8, "mean_absolute_difference_in_changes_between_members_as_percent_of_their_mean_size": 40.4}, "HSE06 against r²SCAN+rVV10": {"on_each_member's_sign": {"agree": 4, "disagree": 0}, "on_each_pair's_order": {"agree": 6, "disagree": 0}, "mean_difference": 0.875, "mean_absolute_difference_as_percent_of_the_mean_size": 4.3, "mean_absolute_difference_in_changes_between_members_as_percent_of_their_mean_size": 11.0}}}, {"quantity": "the wurtzite phase's C33, in GPa", "methods_and_checks": ["DFT, for one domain at 0 K, from structures that the learned potential PET-MAD proposed. Each functional has its own relaxations. Against measurements, the stiffness of stress-free cells in r²SCAN+rVV10 had errors of −16 to +14% (19 values) in AlN and its alloys."], "members": [{"member": "n = 0 (Al36Sc12N48)", "r²SCAN+rVV10": 248.0, "r²SCAN": 251.0, "PBEsol": 224.0, "LDA": 230.0, "HSE06": 246.0}, {"member": "n = 1 (Al32Sc12Zr3N48)", "r²SCAN+rVV10": 220.0, "r²SCAN": 219.0, "PBEsol": 193.0, "LDA": 201.0, "HSE06": 215.0}, {"member": "n = 2 (Al28Sc12Zr6N48)", "r²SCAN+rVV10": 199.0, "r²SCAN": 198.0, "PBEsol": 172.0, "LDA": 179.0, "HSE06": 194.0}, {"member": "n = 3 (Al24Sc12Zr9N48)", "r²SCAN+rVV10": 171.0, "r²SCAN": 152.0, "PBEsol": 154.0, "LDA": 160.0, "HSE06": 169.0}], "agreement": {"margin": 1.5, "all methods": {"on_each_member's_sign": {"agree": 4, "disagree": 0}, "on_each_pair's_order": {"agree": 6, "disagree": 0}}, "r²SCAN against r²SCAN+rVV10": {"on_each_member's_sign": {"agree": 4, "disagree": 0}, "on_each_pair's_order": {"agree": 6, "disagree": 0}, "mean_difference": -4.5, "mean_absolute_difference_as_percent_of_the_mean_size": 2.9, "mean_absolute_difference_in_changes_between_members_as_percent_of_their_mean_size": 26.2}, "PBEsol against r²SCAN+rVV10": {"on_each_member's_sign": {"agree": 4, "disagree": 0}, "on_each_pair's_order": {"agree": 6, "disagree": 0}, "mean_difference": -23.8, "mean_absolute_difference_as_percent_of_the_mean_size": 11.3, "mean_absolute_difference_in_changes_between_members_as_percent_of_their_mean_size": 13.1}, "LDA against r²SCAN+rVV10": {"on_each_member's_sign": {"agree": 4, "disagree": 0}, "on_each_pair's_order": {"agree": 6, "disagree": 0}, "mean_difference": -17.0, "mean_absolute_difference_as_percent_of_the_mean_size": 8.1, "mean_absolute_difference_in_changes_between_members_as_percent_of_their_mean_size": 11.1}, "HSE06 against r²SCAN+rVV10": {"on_each_member's_sign": {"agree": 4, "disagree": 0}, "on_each_pair's_order": {"agree": 6, "disagree": 0}, "mean_difference": -3.5, "mean_absolute_difference_as_percent_of_the_mean_size": 1.7, "mean_absolute_difference_in_changes_between_members_as_percent_of_their_mean_size": 4.8}}}]}